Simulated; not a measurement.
{"formula": "Ag2AlBS4", "space_group": "I-4", "property": "point defect", "of": {"defect": "F on S's site"}, "method": {"name": "HSE06 supercell at one k-point, with the atoms held where r²SCAN left them after a search in PBEsol, and corrected for its size", "program": "VASP 6.6.1, with our DFT code for the band gap and the permittivities, and pydefect 0.10.1 for the correction"}, "notes": ["Charges from +1 to −3 were calculated, in a supercell of 48 atoms whose images lie 10.0 Å apart. There, at one mean-value k-point, away from Γ, VASP relaxed 20 defect structures with PBEsol, and then, with r²SCAN, the best at each charge that the defect held. A relaxation stops, often at its first step in the second functional, once it is predicted to gain under 4 meV more in the first or 8 meV in the second, and that gain is counted. One that runs out of steps may have up to 50 meV left. The size correction (after Kumagai and Oba) uses a static permittivity of 8.0 to 8.7 by axis.", "VASP then ran HSE06 on six of the defect's structures and on the perfect cell, with the atoms held. Those are the states that were stable in r²SCAN or might become so, and the hybrid hasn't tested any other charge. The valence-band top is the perfect cell's highest level, moved by r²SCAN's step from its k-point to the true top, and the gap of 3.2 eV is HSE06's by our DFT code.", "Only the nearest neighbours are listed, so longer bonds may be left out.", "The remaining notes are on the crystal's structure and ground state.", "r²SCAN puts Cu's and Ag's filled d levels too high, so such a compound's gap is typically 0.6 to 1.1 eV too narrow, and can close."], "caution": "Some of these results are doubtful; see the notes after them.", "values": {"host_band_gap_eV": 3.23, "stable_charges": [1, -1], "further_charges_may_be_stable": true, "transition_levels": [{"charges": "+1/-1", "above_valence_band_eV": 2.23, "below_conduction_band_eV": 1.0}]}, "structure": {"cell": {"a": 5.59, "c": 9.546}, "sites": [["Ag", "2a", 0, 0, 0], ["Ag", "2c", 0, 0.5, 0.25], ["Al", "2b", 0, 0, 0.5], ["B", "2d", 0, 0.5, 0.75], ["S", "8g", 0.1821, 0.2784, 0.6353]], "relaxed_in": "r²SCAN", "starting_structure": "a calculated one from the Alexandria database"}, "ground_state": {"method": "r²SCAN", "program": "our DFT code", "energy_above_hull_meV_per_atom": 28, "magnetic_order": "none"}, "notes_on_the_results": {"notes": ["As the Fermi level rises through the gap, the defect's charge goes from +1 to −1. (+1/−1) lies 2.23 eV above the valence-band top and 1.00 eV below the conduction-band bottom. It takes more than one electron at once, but there the charge 0 lies 0.06 eV higher, so near that a negative U isn't shown.", "Counting from the valence-band top, the study from r²SCAN's energies, in the same gap, has (+1/0) at 2.00 eV; (0/−1) unsettled at 2.42 eV; (−1/−3) at 3.16 eV. That study's energy at a charge of 0 isn't plain r²SCAN's, whose self-interaction tends to spread a carrier. The trapped electron's energy is taken from its orbital, as calculated in the same structure without that carrier. Not all of that study's levels are settled.", "At a charge of +1, it has 1 Al at 1.69 Å, where S had 1 B at 1.94 Å, 1 Al at 2.26 Å and 2 Ag at 2.52 to 2.60 Å (of which 2 Ag are now 2.92 Å away and 1 B is now 3.04 Å away), and lies 0.7 Å off the site. At a charge of −1, it has 1 B at 1.39 Å and 2 Ag at 2.56 to 2.73 Å, where S had 1 B at 1.94 Å, 1 Al at 2.26 Å and 2 Ag at 2.52 to 2.60 Å (of which 1 Al is now 2.82 Å away), and lies 0.9 Å off the site, and 2 Ag atoms have moved 0.7 to 0.9 Å towards the defect's site.", "With self-interaction taken out, the study in r²SCAN traps an electron 1.23 eV from the conduction-band bottom, at a charge of 0. Methods can differ by half an eV or more on such a carrier, even on one structure.", "At a charge of −3 at least one starting structure didn't settle, or rearranged the whole cell, and is left out.", "HSE06 often makes so wide a gap too narrow, by a few tenths of an eV or, in the widest, by over 2 eV, so levels may lie further from one edge or both than is given, and one just inside the true gap may be missed."], "on_the_method": {"known_error": "Twenty donors' levels were 0.13 eV from measured ones on average, but the eight deeper than 0.1 eV were 0.3 off and the worst 1.2."}}, "run_times": {"this_property": ["Our DFT code, r²SCAN single point (8 atoms, 4×4×4 k-mesh): 12 s on 4 vCPUs (AMD EPYC 7R43).", "Our DFT code, HSE06 single point with band energies (8 atoms, 4×4×4 k-mesh, bands at 1 k-point): 19 s on 16 vCPUs (Intel Xeon).", "Our DFT code, r²SCAN single point with band energies (8 atoms, 128 k-points, bands at 4 k-points): 8 s on 4 vCPUs (Intel Xeon Platinum 8488C).", "Our DFT code, r²SCAN DFPT Γ-point phonons, permittivity and Born charges with their ground state (8 atoms, 5×5×5 k-mesh, further k-points of its own for the field's response): 19 s on 16 vCPUs (AMD EPYC).", "pydefect, finite-size charge corrections, 30 runs: 1 to 3 s each on 4 vCPUs, summing to 71 s.", "Its runs, timed or not, include those on the perfect crystal, and the semilocal search for the defect's structures."]}}